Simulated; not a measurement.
{"material": "amorphous Al₀.₇Y₀.₃O₁.₅ on 4H-SiC", "family": "amorphous insulators on GaN and silicon carbide", "design": {"channel": "4H-SiC", "host": "Al", "guest": "Y", "share": 0.3, "nitrogen": 0}, "what": "one periodic stack of amorphous Al₀.₇Y₀.₃O₁.₅ and 4H-SiC(0001), with two interfaces", "formula": "Al31Y13C120H24O78Si120", "method": "Quenched from the melt with the learned potential PET-MAD, and partly relaxed in r²SCAN with the channel's inner planes held. The barriers use this stack's line-up, HSE06 edges for the channel, and dielectric-dependent PBE0 edges for the vibrating glass. The channel is two mirrored halves, whose backs are capped with hydrogen and face each other across a gap.", "check_against_measurements": {"summary": "Barriers for holes were compared with 18 photoemission values from three groups, mostly of simple oxides on GaN. A change of insulator within one group's values was 0.63 eV off, against 1.03 eV for predicting no change, but among the metal oxides alone it was hardly better than predicting no change. Barriers for electrons failed the same check (1.6 eV off, no better than no change), and oxynitrides, the interface's own dipole and the other properties are unchecked.", "properties": {"barrier for holes": {"bar": "missed, with an error in a change of 0.63 eV, where 0.5 was allowed and predicting no change gives 1.03", "least_change_taken_as_resolved": "0.65 eV"}}, "failed": {"barrier for electrons": "an error in a change of 1.63 eV, against a bar of 0.50 and 1.60 for predicting no change"}}, "known_limit": "Against 12 measured cases on GaN and SiC, ten of this method's conduction edges were within about 0.8 eV, as often high as low. MgO's was about 3 eV too low, and that of an oxide of Al and Ti 1.5 eV too high. So a change in the barrier for electrons between insulators was no better than predicting none.", "caveats": ["By our own rule, a cell is partly crystallised if its cations' strongest Bragg peak is over half a perfect crystal's. Glassy ones have 0.15 to 0.4 of it, and some lie between.", "The hybrid's gaps of these glasses can miss those of real films by about 2 eV either way. Silica's is 9.9 eV against a measured 8.9 (Afanas'ev and Stesmans, 2000), and MgO's barriers on GaN are 2.3 eV for holes and 0.1 for electrons, against a measured 1.2 and 2.8 (Supardan and colleagues, 2019)."], "against_photoemission": "This very pair wasn't compared. In the check's Al₂O₃ on 4H-SiC, the insulator's conduction edge over the channel's valence edge is 0.82 eV below one group's measured value, and the barrier for holes is 0.71 eV above one group's measured value. This design may miss by another amount.", "quench_ps": 13.8, "partly_crystallised": false, "strongest_bragg_peak_of_the_cations": 0.206, "barriers_ev": {"electrons": 1.039, "holes": 2.405}, "r2scan_gap_at_one_k_point_ev": 3.002, "largest_force_left_ev_angstrom": 0.059, "structure_from_learned_potential": {"lattice_angstrom": [[9.228, 5.328, 0.0], [-9.228, 5.328, 0.0], [0.0, 0.0, 45.124]], "sites_fractional": [["Si", 0.0069, 0.5029, 0.6077], ["Si", 0.168, 0.8375, 0.6045], ["Si", 0.0022, 0.0042, 0.6068], ["Si", 0.1699, 0.3374, 0.6087], ["Si", 0.3375, 0.6707, 0.6076], ["Si", 0.3376, 0.1687, 0.6062], ["Si", 0.5065, 0.5018, 0.6081], ["Si", 0.6701, 0.8383, 0.6099], ["Si", 0.4959, 0.9973, 0.6058], ["Si", 0.6626, 0.3294, 0.6064], ["Si", 0.839, 0.6711, 0.6081], ["Si", 0.8342, 0.1711, 0.6081], ["C", 0.1699, 0.6695, 0.5934], ["C", 0.3337, 0.0024, 0.5915], ["C", 0.1701, 0.1709, 0.5943], ["C", 0.3379, 0.503, 0.5945], ["C", 0.5036, 0.8339, 0.5937], ["C", 0.501, 0.3353, 0.5924], ["C", 0.6711, 0.6713, 0.595], ["C", 0.8342, 0.0034, 0.5943], ["C", 0.6657, 0.1653, 0.5933], ["C", 0.8356, 0.5003, 0.5952], ["C", 0.0004, 0.8359, 0.5924], ["C", 0.0027, 0.3356, 0.5936], ["Si", 0.1671, 0.6666, 0.5513], ["Si", 0.3334, 0.0006, 0.5505], ["Si", 0.1672, 0.1677, 0.5518], ["Si", 0.3342, 0.5004, 0.5521], ["Si", 0.501, 0.833, 0.5517], ["Si", 0.4999, 0.3337, 0.5511], ["Si", 0.6674, 0.6679, 0.5522], ["Si", 0.8329, 0.0003, 0.552], ["Si", 0.6666, 0.1663, 0.5515], ["Si", 0.8339, 0.5001, 0.5521], ["Si", 0.9994, 0.8336, 0.551], ["Si", 0.0004, 0.3336, 0.5518], ["C", 0.1667, 0.5, 0.5377], ["C", 0.3333, 0.8333, 0.5377], ["C", 0.1667, 1.0, 0.5377], ["C", 0.3333, 0.3333, 0.5377], ["C", 0.5, 0.6667, 0.5377], ["C", 0.5, 0.1667, 0.5377], ["C", 0.6667, 0.5, 0.5377], ["C", 0.8333, 0.8333, 0.5377], ["C", 0.6667, 1.0, 0.5377], ["C", 0.8333, 0.3333, 0.5377], ["C", 0.0, 0.6667, 0.5377], ["C", 0.0, 0.1667, 0.5377], ["Si", 0.1667, 0.5, 0.4957], ["Si", 0.3333, 0.8333, 0.4957], ["Si", 0.1667, 1.0, 0.4957], ["Si", 0.3333, 0.3333, 0.4957], ["Si", 0.5, 0.6667, 0.4957], ["Si", 0.5, 0.1667, 0.4957], ["Si", 0.6667, 0.5, 0.4957], ["Si", 0.8333, 0.8333, 0.4957], ["Si", 0.6667, 1.0, 0.4957], ["Si", 0.8333, 0.3333, 0.4957], ["Si", 0.0, 0.6667, 0.4957], ["Si", 0.0, 0.1667, 0.4957], ["C", 0.1667, 0.6667, 0.4817], ["C", 0.3333, 0.0, 0.4817], ["C", 0.1667, 0.1667, 0.4817], ["C", 0.3333, 0.5, 0.4817], ["C", 0.5, 0.8333, 0.4817], ["C", 0.5, 0.3333, 0.4817], ["C", 0.6667, 0.6667, 0.4817], ["C", 0.8333, 0.0, 0.4817], ["C", 0.6667, 0.1667, 0.4817], ["C", 0.8333, 0.5, 0.4817], ["C", 0.0, 0.8333, 0.4817], ["C", 0.0, 0.3333, 0.4817], ["Si", 0.1667, 0.6667, 0.4399], ["Si", 0.3333, 0.0, 0.4399], ["Si", 0.1667, 0.1667, 0.4399], ["Si", 0.3333, 0.5, 0.4399], ["Si", 0.5, 0.8333, 0.4399], ["Si", 0.5, 0.3333, 0.4399], ["Si", 0.6667, 0.6667, 0.4399], ["Si", 0.8333, 0.0, 0.4399], ["Si", 0.6667, 0.1667, 0.4399], ["Si", 0.8333, 0.5, 0.4399], ["Si", 0.0, 0.8333, 0.4399], ["Si", 0.0, 0.3333, 0.4399], ["C", 1.0, 0.5, 0.4261], ["C", 0.1667, 0.8333, 0.4261], ["C", 0.0, 0.0, 0.4261], ["C", 0.1667, 0.3333, 0.4261], ["C", 0.3333, 0.6667, 0.4261], ["C", 0.3333, 0.1667, 0.4261], ["C", 0.5, 0.5, 0.4261], ["C", 0.6667, 0.8333, 0.4261], ["C", 0.5, 1.0, 0.4261], ["C", 0.6667, 0.3333, 0.4261], ["C", 0.8333, 0.6667, 0.4261], ["C", 0.8333, 0.1667, 0.4261], ["Si", 1.0, 0.5, 0.3841], ["Si", 0.1667, 0.8333, 0.3841], ["Si", 0.0, 0.0, 0.3841], ["Si", 0.1667, 0.3333, 0.3841], ["Si", 0.3333, 0.6667, 0.3841], ["Si", 0.3333, 0.1667, 0.3841], ["Si", 0.5, 0.5, 0.3841], ["Si", 0.6667, 0.8333, 0.3841], ["Si", 0.5, 1.0, 0.3841], ["Si", 0.6667, 0.3333, 0.3841], ["Si", 0.8333, 0.6667, 0.3841], ["Si", 0.8333, 0.1667, 0.3841], ["C", 0.1667, 0.6667, 0.3701], ["C", 0.3333, 0.0, 0.3701], ["C", 0.1667, 0.1667, 0.3701], ["C", 0.3333, 0.5, 0.3701], ["C", 0.5, 0.8333, 0.3701], ["C", 0.5, 0.3333, 0.3701], ["C", 0.6667, 0.6667, 0.3701], ["C", 0.8333, 0.0, 0.3701], ["C", 0.6667, 0.1667, 0.3701], ["C", 0.8333, 0.5, 0.3701], ["C", 0.0, 0.8333, 0.3701], ["C", 0.0, 0.3333, 0.3701], ["H", 0.1667, 0.6667, 0.3464], ["H", 0.3333, 0.0, 0.3464], ["H", 0.1667, 0.1667, 0.3464], ["H", 0.3333, 0.5, 0.3464], ["H", 0.5, 0.8333, 0.3464], ["H", 0.5, 0.3333, 0.3464], ["H", 0.6667, 0.6667, 0.3464], ["H", 0.8333, 0.0, 0.3464], ["H", 0.6667, 0.1667, 0.3464], ["H", 0.8333, 0.5, 0.3464], ["H", 0.0, 0.8333, 0.3464], ["H", 0.0, 0.3333, 0.3464], ["Si", 0.0076, 0.5003, 0.9975], ["Si", 0.1657, 0.8335, 0.9988], ["Si", 0.0006, 0.0009, 0.0003], ["Si", 0.1695, 0.3313, 0.0004], ["Si", 0.3367, 0.6682, 0.0016], ["Si", 0.3383, 0.1671, 0.9977], ["Si", 0.5021, 0.5034, 0.0002], ["Si", 0.6663, 0.8384, 0.0002], ["Si", 0.5008, 0.0048, 0.0002], ["Si", 0.6666, 0.3383, 0.9993], ["Si", 0.8334, 0.6676, 0.002], ["Si", 0.8333, 0.1693, 0.9989], ["C", 0.1676, 0.6677, 0.0131], ["C", 0.332, 0.9997, 0.0132], ["C", 0.1698, 0.1654, 0.0129], ["C", 0.3347, 0.4995, 0.0145], ["C", 0.5007, 0.8371, 0.0145], ["C", 0.5007, 0.3356, 0.0136], ["C", 0.6677, 0.6704, 0.0143], ["C", 0.8348, 0.0034, 0.0134], ["C", 0.6688, 0.1722, 0.0136], ["C", 0.8379, 0.5008, 0.0124], ["C", 0.0, 0.8343, 0.0142], ["C", 0.0018, 0.3334, 0.0132], ["Si", 0.1664, 0.6668, 0.0554], ["Si", 0.3329, 0.9999, 0.0553], ["Si", 0.1676, 0.1664, 0.0554], ["Si", 0.3335, 0.4995, 0.0561], ["Si", 0.5, 0.8342, 0.056], ["Si", 0.4998, 0.3333, 0.0555], ["Si", 0.6667, 0.6675, 0.056], ["Si", 0.8336, 0.0008, 0.0556], ["Si", 0.6672, 0.168, 0.0555], ["Si", 0.8344, 0.4995, 0.0554], ["Si", 0.0002, 0.8337, 0.056], ["Si", 1.0, 0.3335, 0.0554], ["C", 0.1667, 0.5, 0.0696], ["C", 0.3333, 0.8333, 0.0696], ["C", 0.1667, 1.0, 0.0696], ["C", 0.3333, 0.3333, 0.0696], ["C", 0.5, 0.6667, 0.0696], ["C", 0.5, 0.1667, 0.0696], ["C", 0.6667, 0.5, 0.0696], ["C", 0.8333, 0.8333, 0.0696], ["C", 0.6667, 1.0, 0.0696], ["C", 0.8333, 0.3333, 0.0696], ["C", 0.0, 0.6667, 0.0696], ["C", 0.0, 0.1667, 0.0696], ["Si", 0.1667, 0.5, 0.1116], ["Si", 0.3333, 0.8333, 0.1116], ["Si", 0.1667, 1.0, 0.1116], ["Si", 0.3333, 0.3333, 0.1116], ["Si", 0.5, 0.6667, 0.1116], ["Si", 0.5, 0.1667, 0.1116], ["Si", 0.6667, 0.5, 0.1116], ["Si", 0.8333, 0.8333, 0.1116], ["Si", 0.6667, 1.0, 0.1116], ["Si", 0.8333, 0.3333, 0.1116], ["Si", 0.0, 0.6667, 0.1116], ["Si", 0.0, 0.1667, 0.1116], ["C", 0.1667, 0.6667, 0.1256], ["C", 0.3333, 0.0, 0.1256], ["C", 0.1667, 0.1667, 0.1256], ["C", 0.3333, 0.5, 0.1256], ["C", 0.5, 0.8333, 0.1256], ["C", 0.5, 0.3333, 0.1256], ["C", 0.6667, 0.6667, 0.1256], ["C", 0.8333, 0.0, 0.1256], ["C", 0.6667, 0.1667, 0.1256], ["C", 0.8333, 0.5, 0.1256], ["C", 0.0, 0.8333, 0.1256], ["C", 0.0, 0.3333, 0.1256], ["Si", 0.1667, 0.6667, 0.1674], ["Si", 0.3333, 0.0, 0.1674], ["Si", 0.1667, 0.1667, 0.1674], ["Si", 0.3333, 0.5, 0.1674], ["Si", 0.5, 0.8333, 0.1674], ["Si", 0.5, 0.3333, 0.1674], ["Si", 0.6667, 0.6667, 0.1674], ["Si", 0.8333, 0.0, 0.1674], ["Si", 0.6667, 0.1667, 0.1674], ["Si", 0.8333, 0.5, 0.1674], ["Si", 0.0, 0.8333, 0.1674], ["Si", 0.0, 0.3333, 0.1674], ["C", 1.0, 0.5, 0.1812], ["C", 0.1667, 0.8333, 0.1812], ["C", 0.0, 0.0, 0.1812], ["C", 0.1667, 0.3333, 0.1812], ["C", 0.3333, 0.6667, 0.1812], ["C", 0.3333, 0.1667, 0.1812], ["C", 0.5, 0.5, 0.1812], ["C", 0.6667, 0.8333, 0.1812], ["C", 0.5, 1.0, 0.1812], ["C", 0.6667, 0.3333, 0.1812], ["C", 0.8333, 0.6667, 0.1812], ["C", 0.8333, 0.1667, 0.1812], ["Si", 1.0, 0.5, 0.2232], ["Si", 0.1667, 0.8333, 0.2232], ["Si", 0.0, 0.0, 0.2232], ["Si", 0.1667, 0.3333, 0.2232], ["Si", 0.3333, 0.6667, 0.2232], ["Si", 0.3333, 0.1667, 0.2232], ["Si", 0.5, 0.5, 0.2232], ["Si", 0.6667, 0.8333, 0.2232], ["Si", 0.5, 1.0, 0.2232], ["Si", 0.6667, 0.3333, 0.2232], ["Si", 0.8333, 0.6667, 0.2232], ["Si", 0.8333, 0.1667, 0.2232], ["C", 0.1667, 0.6667, 0.2372], ["C", 0.3333, 0.0, 0.2372], ["C", 0.1667, 0.1667, 0.2372], ["C", 0.3333, 0.5, 0.2372], ["C", 0.5, 0.8333, 0.2372], ["C", 0.5, 0.3333, 0.2372], ["C", 0.6667, 0.6667, 0.2372], ["C", 0.8333, 0.0, 0.2372], ["C", 0.6667, 0.1667, 0.2372], ["C", 0.8333, 0.5, 0.2372], ["C", 0.0, 0.8333, 0.2372], ["C", 0.0, 0.3333, 0.2372], ["H", 0.1667, 0.6667, 0.2609], ["H", 0.3333, 0.0, 0.2609], ["H", 0.1667, 0.1667, 0.2609], ["H", 0.3333, 0.5, 0.2609], ["H", 0.5, 0.8333, 0.2609], ["H", 0.5, 0.3333, 0.2609], ["H", 0.6667, 0.6667, 0.2609], ["H", 0.8333, 0.0, 0.2609], ["H", 0.6667, 0.1667, 0.2609], ["H", 0.8333, 0.5, 0.2609], ["H", 0.0, 0.8333, 0.2609], ["H", 0.0, 0.3333, 0.2609], ["Y", 0.8538, 0.3418, 0.9208], ["O", 0.9604, 0.8746, 0.7491], ["O", 0.6636, 0.4305, 0.6913], ["Al", 0.101, 0.6108, 0.7238], ["Al", 0.1949, 0.4902, 0.9453], ["Al", 0.0245, 0.5899, 0.7967], ["Y", 0.7133, 0.813, 0.7538], ["O", 0.2606, 0.7839, 0.7238], ["O", 0.9057, 0.428, 0.8149], ["O", 0.4436, 0.6482, 0.7547], ["Y", 0.051, 0.1489, 0.9247], ["O", 0.8253, 0.0667, 0.9094], ["O", 0.6374, 0.1577, 0.9205], ["O", 0.8473, 0.2687, 0.8719], ["Y", 0.6784, 0.6559, 0.6815], ["O", 0.1391, 0.8259, 0.9628], ["O", 0.4968, 0.8412, 0.8102], ["Y", 0.6811, 0.3889, 0.8056], ["O", 0.3775, 0.3125, 0.6909], ["O", 0.1532, 0.0818, 0.8885], ["Al", 0.4119, 0.4748, 0.7713], ["Al", 0.9078, 0.0902, 0.8063], ["O", 0.0034, 0.0001, 0.643], ["Al", 0.0365, 0.8713, 0.7824], ["O", 0.752, 0.4869, 0.911], ["O", 0.3352, 0.474, 0.8054], ["Al", 0.512, 0.1969, 0.94], ["Al", 0.1998, 0.7064, 0.8535], ["O", 0.5196, 0.8563, 0.9214], ["O", 0.7748, 0.0609, 0.8329], ["Al", 0.0551, 0.8958, 0.8804], ["O", 0.9603, 0.953, 0.8061], ["O", 0.7359, 0.369, 0.755], ["Al", 0.6769, 0.5403, 0.9421], ["O", 0.4604, 0.9731, 0.6411], ["Al", 0.3216, 0.0007, 0.6615], ["O", 0.5513, 0.0152, 0.8639], ["O", 0.0872, 0.3738, 0.9131], ["O", 0.1833, 0.5241, 0.7013], ["O", 0.1624, 0.9362, 0.6896], ["O", 0.6343, 0.5859, 0.866], ["Y", 0.3758, 0.1353, 0.7823], ["Al", 0.6583, 0.0172, 0.9409], ["O", 0.1661, 0.8553, 0.641], ["O", 0.6609, 0.8474, 0.8719], ["O", 0.1722, 0.3303, 0.9639], ["O", 0.4988, 0.3769, 0.779], ["Al", 0.5045, 0.6924, 0.9397], ["O", 0.9302, 0.6931, 0.8007], ["O", 0.3396, 0.6517, 0.9656], ["O", 0.4625, 0.0152, 0.7521], ["O", 0.8123, 0.0602, 0.773], ["O", 0.8334, 0.6685, 0.9645], ["Al", 0.6133, 0.4245, 0.8831], ["Al", 0.0483, 0.9599, 0.7164], ["O", 0.2584, 0.0889, 0.7367], ["Al", 0.331, 0.9753, 0.723], ["O", 0.4755, 0.2765, 0.9058], ["O", 0.3578, 0.1699, 0.9618], ["O", 0.0277, 0.5063, 0.6449], ["Al", 0.5934, 0.0162, 0.8241], ["Al", 0.1873, 0.5097, 0.6614], ["Y", 0.8286, 0.3744, 0.6734], ["O", 0.342, 0.5637, 0.9181], ["O", 0.8933, 0.8131, 0.8589], ["Al", 0.5039, 0.8526, 0.884], ["O", 0.1714, 0.354, 0.6449], ["Al", 0.9866, 0.8249, 0.9487], ["O", 0.6432, 0.3153, 0.6424], ["Al", 0.2322, 0.4966, 0.8863], ["Al", 0.5048, 0.3346, 0.6651], ["O", 0.9414, 0.826, 0.9118], ["Al", 0.7461, 0.7481, 0.8879], ["Y", 0.8756, 0.0674, 0.6812], ["O", 0.5271, 0.492, 0.644], ["O", 0.5726, 0.1486, 0.8049], ["Y", 0.5026, 0.855, 0.679], ["O", 0.0676, 0.1324, 0.7093], ["O", 0.8957, 0.8561, 0.6911], ["O", 0.0461, 0.2596, 0.824], ["O", 0.0971, 0.5884, 0.7623], ["O", 0.5151, 0.0271, 0.9645], ["O", 0.651, 0.8474, 0.9642], ["O", 0.4738, 0.6458, 0.6933], ["Al", 0.7584, 0.0754, 0.8731], ["O", 0.6472, 0.6698, 0.9211], ["O", 0.1874, 0.6837, 0.8158], ["Y", 0.3722, 0.1356, 0.8662], ["O", 0.2994, 0.419, 0.8616], ["O", 0.9297, 0.5587, 0.7099], ["O", 0.3286, 0.6678, 0.6445], ["O", 0.6812, 0.9311, 0.7137], ["O", 0.211, 0.9084, 0.7842], ["O", 0.0958, 0.5202, 0.865], ["Y", 0.706, 0.1468, 0.7443], ["Al", 0.0115, 0.8545, 0.6615], ["O", 0.6591, 0.3562, 0.962], ["O", 0.5215, 0.5239, 0.9639], ["O", 0.8239, 0.1625, 0.9623], ["O", 0.3572, 0.1654, 0.6429], ["O", 0.6989, 0.6254, 0.7316], ["O", 0.8611, 0.6894, 0.6447], ["O", 0.5818, 0.3249, 0.8504], ["O", 0.8331, 0.1828, 0.6441], ["O", 0.1881, 0.8548, 0.8677], ["O", 0.8304, 0.2278, 0.704], ["Al", 0.8428, 0.7753, 0.822], ["O", 0.9995, 0.9886, 0.9633], ["Al", 0.7523, 0.494, 0.7275], ["Al", 0.9702, 0.3635, 0.8439], ["Al", 0.2374, 0.3195, 0.8288], ["O", 0.3558, 0.7051, 0.8676], ["O", 0.2926, 0.3867, 0.7406], ["Y", 0.4968, 0.6441, 0.8364], ["Y", 0.3324, 0.7833, 0.7753], ["Al", 0.2535, 0.2362, 0.7175], ["O", 0.4407, 0.0304, 0.6917], ["Al", 0.3497, 0.5516, 0.7204], ["O", 0.029, 0.4922, 0.9608], ["O", 0.2838, 0.1828, 0.8248], ["O", 0.6678, 0.8442, 0.647], ["O", 0.6776, 0.7059, 0.8039]]}, "structure_after_r2scan": {"lattice_angstrom": [[9.228, 5.328, 0.0], [-9.228, 5.328, 0.0], [0.0, 0.0, 45.124]], "sites_fractional": [["Si", 0.0026, 0.5005, 0.6078], ["Si", 0.1649, 0.8357, 0.6049], ["Si", 0.9993, 0.0021, 0.6073], ["Si", 0.1673, 0.3363, 0.6088], ["Si", 0.3335, 0.6687, 0.6076], ["Si", 0.3346, 0.1664, 0.6059], ["Si", 0.5026, 0.4994, 0.6082], ["Si", 0.6669, 0.8363, 0.61], ["Si", 0.494, 0.9965, 0.606], ["Si", 0.6599, 0.3279, 0.6065], ["Si", 0.8359, 0.6691, 0.6084], ["Si", 0.8323, 0.1697, 0.6083], ["C", 0.1665, 0.6679, 0.5935], ["C", 0.3312, 0.0002, 0.5915], ["C", 0.1672, 0.1692, 0.5945], ["C", 0.3355, 0.5018, 0.5945], ["C", 0.5007, 0.8325, 0.5939], ["C", 0.4984, 0.3337, 0.5924], ["C", 0.6681, 0.6692, 0.5952], ["C", 0.8321, 0.0018, 0.5946], ["C", 0.6639, 0.1641, 0.5934], ["C", 0.8327, 0.4989, 0.5952], ["C", 0.998, 0.8343, 0.5926], ["C", 0.0005, 0.3343, 0.5936], ["Si", 0.1665, 0.6665, 0.5515], ["Si", 0.333, 0.0002, 0.5506], ["Si", 0.1667, 0.1675, 0.5519], ["Si", 0.3339, 0.5002, 0.5521], ["Si", 0.5005, 0.8327, 0.5518], ["Si", 0.4995, 0.3334, 0.5511], ["Si", 0.667, 0.6676, 0.5524], ["Si", 0.8326, 0.0, 0.5522], ["Si", 0.6662, 0.1659, 0.5516], ["Si", 0.8334, 0.4998, 0.5522], ["Si", 0.9991, 0.8334, 0.5512], ["Si", 0.0, 0.3333, 0.5519], ["C", 0.1667, 0.5, 0.5377], ["C", 0.3333, 0.8333, 0.5377], ["C", 0.1667, 1.0, 0.5377], ["C", 0.3333, 0.3333, 0.5377], ["C", 0.5, 0.6667, 0.5377], ["C", 0.5, 0.1667, 0.5377], ["C", 0.6667, 0.5, 0.5377], ["C", 0.8333, 0.8333, 0.5377], ["C", 0.6667, 1.0, 0.5377], ["C", 0.8333, 0.3333, 0.5377], ["C", 0.0, 0.6667, 0.5377], ["C", 0.0, 0.1667, 0.5377], ["Si", 0.1667, 0.5, 0.4957], ["Si", 0.3333, 0.8333, 0.4957], ["Si", 0.1667, 1.0, 0.4957], ["Si", 0.3333, 0.3333, 0.4957], ["Si", 0.5, 0.6667, 0.4957], ["Si", 0.5, 0.1667, 0.4957], ["Si", 0.6667, 0.5, 0.4957], ["Si", 0.8333, 0.8333, 0.4957], ["Si", 0.6667, 1.0, 0.4957], ["Si", 0.8333, 0.3333, 0.4957], ["Si", 0.0, 0.6667, 0.4957], ["Si", 0.0, 0.1667, 0.4957], ["C", 0.1667, 0.6667, 0.4817], ["C", 0.3333, 0.0, 0.4817], ["C", 0.1667, 0.1667, 0.4817], ["C", 0.3333, 0.5, 0.4817], ["C", 0.5, 0.8333, 0.4817], ["C", 0.5, 0.3333, 0.4817], ["C", 0.6667, 0.6667, 0.4817], ["C", 0.8333, 0.0, 0.4817], ["C", 0.6667, 0.1667, 0.4817], ["C", 0.8333, 0.5, 0.4817], ["C", 0.0, 0.8333, 0.4817], ["C", 0.0, 0.3333, 0.4817], ["Si", 0.1667, 0.6667, 0.4399], ["Si", 0.3333, 0.0, 0.4399], ["Si", 0.1667, 0.1667, 0.4399], ["Si", 0.3333, 0.5, 0.4399], ["Si", 0.5, 0.8333, 0.4399], ["Si", 0.5, 0.3333, 0.4399], ["Si", 0.6667, 0.6667, 0.4399], ["Si", 0.8333, 0.0, 0.4399], ["Si", 0.6667, 0.1667, 0.4399], ["Si", 0.8333, 0.5, 0.4399], ["Si", 0.0, 0.8333, 0.4399], ["Si", 0.0, 0.3333, 0.4399], ["C", 1.0, 0.5, 0.4261], ["C", 0.1667, 0.8333, 0.4261], ["C", 0.0, 0.0, 0.4261], ["C", 0.1667, 0.3333, 0.4261], ["C", 0.3333, 0.6667, 0.4261], ["C", 0.3333, 0.1667, 0.4261], ["C", 0.5, 0.5, 0.4261], ["C", 0.6667, 0.8333, 0.4261], ["C", 0.5, 1.0, 0.4261], ["C", 0.6667, 0.3333, 0.4261], ["C", 0.8333, 0.6667, 0.4261], ["C", 0.8333, 0.1667, 0.4261], ["Si", 1.0, 0.5, 0.3841], ["Si", 0.1667, 0.8333, 0.3841], ["Si", 0.0, 0.0, 0.3841], ["Si", 0.1667, 0.3333, 0.3841], ["Si", 0.3333, 0.6667, 0.3841], ["Si", 0.3333, 0.1667, 0.3841], ["Si", 0.5, 0.5, 0.3841], ["Si", 0.6667, 0.8333, 0.3841], ["Si", 0.5, 1.0, 0.3841], ["Si", 0.6667, 0.3333, 0.3841], ["Si", 0.8333, 0.6667, 0.3841], ["Si", 0.8333, 0.1667, 0.3841], ["C", 0.1667, 0.6667, 0.3701], ["C", 0.3333, 0.0, 0.3701], ["C", 0.1667, 0.1667, 0.3701], ["C", 0.3333, 0.5, 0.3701], ["C", 0.5, 0.8333, 0.3701], ["C", 0.5, 0.3333, 0.3701], ["C", 0.6667, 0.6667, 0.3701], ["C", 0.8333, 0.0, 0.3701], ["C", 0.6667, 0.1667, 0.3701], ["C", 0.8333, 0.5, 0.3701], ["C", 0.0, 0.8333, 0.3701], ["C", 0.0, 0.3333, 0.3701], ["H", 0.1667, 0.6667, 0.3464], ["H", 0.3333, 0.0, 0.3464], ["H", 0.1667, 0.1667, 0.3464], ["H", 0.3333, 0.5, 0.3464], ["H", 0.5, 0.8333, 0.3464], ["H", 0.5, 0.3333, 0.3464], ["H", 0.6667, 0.6667, 0.3464], ["H", 0.8333, 0.0, 0.3464], ["H", 0.6667, 0.1667, 0.3464], ["H", 0.8333, 0.5, 0.3464], ["H", 0.0, 0.8333, 0.3464], ["H", 0.0, 0.3333, 0.3464], ["Si", 0.0054, 0.499, 0.9986], ["Si", 0.1669, 0.8315, 1.0], ["Si", 0.9995, 0.9978, 0.9999], ["Si", 0.1672, 0.3286, 0.0002], ["Si", 0.3343, 0.6649, 0.0018], ["Si", 0.337, 0.1647, 0.9982], ["Si", 0.5013, 0.5007, 1.0], ["Si", 0.6639, 0.8357, 0.9998], ["Si", 0.4998, 0.0026, 0.9999], ["Si", 0.6655, 0.3328, 0.9993], ["Si", 0.8314, 0.6647, 0.002], ["Si", 0.8324, 0.166, 0.9986], ["C", 0.1672, 0.6653, 0.0139], ["C", 0.3327, 0.9983, 0.0138], ["C", 0.168, 0.1631, 0.0128], ["C", 0.3336, 0.4967, 0.0143], ["C", 0.4989, 0.8346, 0.0142], ["C", 0.5007, 0.3338, 0.0135], ["C", 0.6664, 0.6687, 0.014], ["C", 0.8336, 0.0004, 0.013], ["C", 0.6682, 0.1682, 0.0136], ["C", 0.8356, 0.4983, 0.0126], ["C", 0.9989, 0.8318, 0.0143], ["C", 0.0, 0.331, 0.0132], ["Si", 0.1665, 0.6663, 0.0557], ["Si", 0.3332, 0.9996, 0.0555], ["Si", 0.1672, 0.1659, 0.0553], ["Si", 0.3334, 0.4988, 0.0559], ["Si", 0.4996, 0.8338, 0.0559], ["Si", 0.4998, 0.3331, 0.0554], ["Si", 0.6664, 0.6673, 0.0559], ["Si", 0.8333, 0.0002, 0.0553], ["Si", 0.6671, 0.1673, 0.0555], ["Si", 0.8339, 0.499, 0.0554], ["Si", 0.9998, 0.8334, 0.056], ["Si", 0.9995, 0.3327, 0.0553], ["C", 0.1667, 0.5, 0.0696], ["C", 0.3333, 0.8333, 0.0696], ["C", 0.1667, 1.0, 0.0696], ["C", 0.3333, 0.3333, 0.0696], ["C", 0.5, 0.6667, 0.0696], ["C", 0.5, 0.1667, 0.0696], ["C", 0.6667, 0.5, 0.0696], ["C", 0.8333, 0.8333, 0.0696], ["C", 0.6667, 1.0, 0.0696], ["C", 0.8333, 0.3333, 0.0696], ["C", 0.0, 0.6667, 0.0696], ["C", 0.0, 0.1667, 0.0696], ["Si", 0.1667, 0.5, 0.1116], ["Si", 0.3333, 0.8333, 0.1116], ["Si", 0.1667, 1.0, 0.1116], ["Si", 0.3333, 0.3333, 0.1116], ["Si", 0.5, 0.6667, 0.1116], ["Si", 0.5, 0.1667, 0.1116], ["Si", 0.6667, 0.5, 0.1116], ["Si", 0.8333, 0.8333, 0.1116], ["Si", 0.6667, 1.0, 0.1116], ["Si", 0.8333, 0.3333, 0.1116], ["Si", 0.0, 0.6667, 0.1116], ["Si", 0.0, 0.1667, 0.1116], ["C", 0.1667, 0.6667, 0.1256], ["C", 0.3333, 0.0, 0.1256], ["C", 0.1667, 0.1667, 0.1256], ["C", 0.3333, 0.5, 0.1256], ["C", 0.5, 0.8333, 0.1256], ["C", 0.5, 0.3333, 0.1256], ["C", 0.6667, 0.6667, 0.1256], ["C", 0.8333, 0.0, 0.1256], ["C", 0.6667, 0.1667, 0.1256], ["C", 0.8333, 0.5, 0.1256], ["C", 0.0, 0.8333, 0.1256], ["C", 0.0, 0.3333, 0.1256], ["Si", 0.1667, 0.6667, 0.1674], ["Si", 0.3333, 0.0, 0.1674], ["Si", 0.1667, 0.1667, 0.1674], ["Si", 0.3333, 0.5, 0.1674], ["Si", 0.5, 0.8333, 0.1674], ["Si", 0.5, 0.3333, 0.1674], ["Si", 0.6667, 0.6667, 0.1674], ["Si", 0.8333, 0.0, 0.1674], ["Si", 0.6667, 0.1667, 0.1674], ["Si", 0.8333, 0.5, 0.1674], ["Si", 0.0, 0.8333, 0.1674], ["Si", 0.0, 0.3333, 0.1674], ["C", 1.0, 0.5, 0.1812], ["C", 0.1667, 0.8333, 0.1812], ["C", 0.0, 0.0, 0.1812], ["C", 0.1667, 0.3333, 0.1812], ["C", 0.3333, 0.6667, 0.1812], ["C", 0.3333, 0.1667, 0.1812], ["C", 0.5, 0.5, 0.1812], ["C", 0.6667, 0.8333, 0.1812], ["C", 0.5, 1.0, 0.1812], ["C", 0.6667, 0.3333, 0.1812], ["C", 0.8333, 0.6667, 0.1812], ["C", 0.8333, 0.1667, 0.1812], ["Si", 1.0, 0.5, 0.2232], ["Si", 0.1667, 0.8333, 0.2232], ["Si", 0.0, 0.0, 0.2232], ["Si", 0.1667, 0.3333, 0.2232], ["Si", 0.3333, 0.6667, 0.2232], ["Si", 0.3333, 0.1667, 0.2232], ["Si", 0.5, 0.5, 0.2232], ["Si", 0.6667, 0.8333, 0.2232], ["Si", 0.5, 1.0, 0.2232], ["Si", 0.6667, 0.3333, 0.2232], ["Si", 0.8333, 0.6667, 0.2232], ["Si", 0.8333, 0.1667, 0.2232], ["C", 0.1667, 0.6667, 0.2372], ["C", 0.3333, 0.0, 0.2372], ["C", 0.1667, 0.1667, 0.2372], ["C", 0.3333, 0.5, 0.2372], ["C", 0.5, 0.8333, 0.2372], ["C", 0.5, 0.3333, 0.2372], ["C", 0.6667, 0.6667, 0.2372], ["C", 0.8333, 0.0, 0.2372], ["C", 0.6667, 0.1667, 0.2372], ["C", 0.8333, 0.5, 0.2372], ["C", 0.0, 0.8333, 0.2372], ["C", 0.0, 0.3333, 0.2372], ["H", 0.1667, 0.6667, 0.2609], ["H", 0.3333, 0.0, 0.2609], ["H", 0.1667, 0.1667, 0.2609], ["H", 0.3333, 0.5, 0.2609], ["H", 0.5, 0.8333, 0.2609], ["H", 0.5, 0.3333, 0.2609], ["H", 0.6667, 0.6667, 0.2609], ["H", 0.8333, 0.0, 0.2609], ["H", 0.6667, 0.1667, 0.2609], ["H", 0.8333, 0.5, 0.2609], ["H", 0.0, 0.8333, 0.2609], ["H", 0.0, 0.3333, 0.2609], ["Y", 0.8439, 0.3585, 0.9246], ["O", 0.9382, 0.8759, 0.751], ["O", 0.6501, 0.4234, 0.6913], ["Al", 0.0774, 0.5967, 0.7248], ["Al", 0.1845, 0.4847, 0.9455], ["Al", 0.9916, 0.5765, 0.797], ["Y", 0.6888, 0.8006, 0.7548], ["O", 0.2313, 0.7703, 0.726], ["O", 0.8714, 0.4186, 0.8162], ["O", 0.4188, 0.6367, 0.7552], ["Y", 0.0178, 0.1398, 0.9246], ["O", 0.7936, 0.0458, 0.9076], ["O", 0.635, 0.1496, 0.9181], ["O", 0.8188, 0.2883, 0.8754], ["Y", 0.6674, 0.6501, 0.682], ["O", 0.1462, 0.8232, 0.9643], ["O", 0.4624, 0.8269, 0.812], ["Y", 0.645, 0.3704, 0.8075], ["O", 0.3678, 0.2877, 0.6913], ["O", 0.1098, 0.0639, 0.8886], ["Al", 0.3819, 0.4598, 0.7712], ["Al", 0.8642, 0.0749, 0.8112], ["O", 0.997, 0.9949, 0.6435], ["Al", 0.0076, 0.8661, 0.7849], ["O", 0.7195, 0.4733, 0.9113], ["O", 0.2909, 0.4513, 0.8035], ["Al", 0.5034, 0.1821, 0.9404], ["Al", 0.1657, 0.6971, 0.8534], ["O", 0.5052, 0.8492, 0.9209], ["O", 0.7402, 0.0637, 0.8388], ["Al", 0.0204, 0.8759, 0.8809], ["O", 0.921, 0.9386, 0.8091], ["O", 0.7055, 0.3522, 0.7556], ["Al", 0.6755, 0.5569, 0.9409], ["O", 0.4593, 0.9742, 0.6414], ["Al", 0.317, 0.9978, 0.6614], ["O", 0.512, 0.9991, 0.8664], ["O", 0.0663, 0.3718, 0.9141], ["O", 0.166, 0.5182, 0.7012], ["O", 0.1505, 0.929, 0.6908], ["O", 0.5883, 0.5428, 0.8648], ["Y", 0.3473, 0.1218, 0.7826], ["Al", 0.654, 0.0071, 0.9401], ["O", 0.1617, 0.8537, 0.6415], ["O", 0.5979, 0.7938, 0.8675], ["O", 0.1646, 0.3267, 0.9637], ["O", 0.4691, 0.3639, 0.78], ["Al", 0.4899, 0.6889, 0.9393], ["O", 0.9019, 0.6847, 0.8015], ["O", 0.3331, 0.6462, 0.9656], ["O", 0.4339, 0.0016, 0.7524], ["O", 0.7693, 0.0412, 0.7773], ["O", 0.8314, 0.6665, 0.9646], ["Al", 0.5808, 0.391, 0.8835], ["Al", 0.0321, 0.9529, 0.7179], ["O", 0.2321, 0.0752, 0.7371], ["Al", 0.3047, 0.9602, 0.7225], ["O", 0.4489, 0.2421, 0.9062], ["O", 0.3564, 0.164, 0.9628], ["O", 0.0194, 0.5026, 0.645], ["Al", 0.5608, 0.0018, 0.8261], ["Al", 0.1786, 0.5075, 0.6613], ["Y", 0.8184, 0.3668, 0.674], ["O", 0.3264, 0.5565, 0.9174], ["O", 0.8512, 0.7857, 0.861], ["Al", 0.4729, 0.8323, 0.8837], ["O", 0.169, 0.3547, 0.6449], ["Al", 0.9959, 0.8209, 0.9495], ["O", 0.6383, 0.3132, 0.6425], ["Al", 0.2063, 0.4952, 0.8862], ["Al", 0.4964, 0.3292, 0.6646], ["O", 0.9547, 0.7884, 0.9135], ["Al", 0.6874, 0.7103, 0.883], ["Y", 0.8592, 0.0567, 0.6813], ["O", 0.5179, 0.487, 0.6443], ["O", 0.5375, 0.1296, 0.8056], ["Y", 0.4926, 0.8463, 0.6784], ["O", 0.0511, 0.1247, 0.7088], ["O", 0.885, 0.8474, 0.6917], ["O", 0.0073, 0.2479, 0.8264], ["O", 0.066, 0.5712, 0.7631], ["O", 0.515, 0.0254, 0.9638], ["O", 0.6443, 0.8438, 0.9637], ["O", 0.4564, 0.6339, 0.6932], ["Al", 0.7059, 0.1044, 0.8804], ["O", 0.6374, 0.6755, 0.92], ["O", 0.1552, 0.6664, 0.816], ["Y", 0.3266, 0.1119, 0.866], ["O", 0.263, 0.4104, 0.8608], ["O", 0.9075, 0.5436, 0.7108], ["O", 0.3212, 0.6654, 0.6444], ["O", 0.6652, 0.9145, 0.7139], ["O", 0.1807, 0.8981, 0.7862], ["O", 0.0624, 0.5139, 0.8661], ["Y", 0.6781, 0.133, 0.7453], ["Al", 0.004, 0.8498, 0.6623], ["O", 0.6602, 0.3384, 0.9621], ["O", 0.5204, 0.5222, 0.9635], ["O", 0.8233, 0.1569, 0.9616], ["O", 0.3529, 0.1617, 0.6425], ["O", 0.6818, 0.6157, 0.7321], ["O", 0.8555, 0.6858, 0.645], ["O", 0.5466, 0.2893, 0.8512], ["O", 0.8306, 0.1807, 0.6443], ["O", 0.1588, 0.8525, 0.8643], ["O", 0.8025, 0.2098, 0.7044], ["Al", 0.8066, 0.7572, 0.823], ["O", 0.9966, 0.9822, 0.9627], ["Al", 0.7294, 0.4799, 0.7281], ["Al", 0.9369, 0.3572, 0.8455], ["Al", 0.1981, 0.3043, 0.8287], ["O", 0.3148, 0.6919, 0.8692], ["O", 0.2753, 0.3776, 0.7387], ["Y", 0.4525, 0.6233, 0.8349], ["Y", 0.301, 0.7719, 0.7763], ["Al", 0.2373, 0.2256, 0.7167], ["O", 0.4237, 0.0111, 0.6926], ["Al", 0.3318, 0.5457, 0.7204], ["O", 0.0241, 0.4932, 0.9619], ["O", 0.247, 0.1697, 0.8247], ["O", 0.6621, 0.8409, 0.6472], ["O", 0.6424, 0.6848, 0.8046]]}, "definitions": "The barrier for holes is the channel's valence edge less the insulator's, and that for electrons is the insulator's conduction edge less the channel's. By our own rule, the glass's valence edge passes over one filled level for every 20 anions, which in oxides usually puts it 0.2 to 0.7 eV under the highest, and with nitrogen can put it further. Its conduction edge passes over up to as many empty levels that are spread over fewer than ten atoms.", "run_times": ["r²SCAN and HSE06 on the channel's crystal (8 atoms): 8 s on 16 vCPUs (Intel Xeon).", "melt, quench and vibrations of the glass with PET-MAD, 6 runs (115 atoms): 1,015 to 2,264 s each on 4 vCPUs (AMD EPYC, Intel Xeon).", "r²SCAN relaxation of the glass in the DFT code, 6 runs (115 atoms): 102 to 998 s each on 16 vCPUs (AMD EPYC, Intel Xeon).", "levels of the glass in the DFT code, once with HSE06 and twice with dielectric-dependent PBE0, 6 runs (115 atoms): 194 to 282 s each on 16 vCPUs (AMD EPYC, Intel Xeon).", "melt and quench of the insulator on the channel with PET-MAD, 10 runs (290 atoms): 808 to 1,648 s each on 16 vCPUs (AMD EPYC, Intel Xeon).", "r²SCAN relaxation of the stack in the DFT code, 10 runs (386 atoms): 159 to 420 s each on 16 vCPUs (AMD EPYC, Intel Xeon)."]}